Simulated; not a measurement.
{"formula": "BaTi5O11", "space_group": "P2_1/c", "property": "point defect", "of": {"defect": "Nd on Ba's site"}, "method": {"name": "HSE06 supercell at one k-point, with the atoms relaxed from where r²SCAN left them after a search in PBEsol, and corrected for its size, with r²SCAN's changes of energy in a larger supercell of 272 atoms, with the 4f electrons of Nd held in the core, as many as Nd³⁺ has", "program": "VASP 6.6.1, with our DFT code for the band gap and the permittivities, and pydefect 0.10.1 for the correction", "known_error": "This sort of defect wasn't checked systematically, but donors' levels deeper than 0.1 eV were 0.3 eV from measured ones on average, and anion vacancies' 0.5 eV; any level at which the 4f shell of Nd gains or loses an electron is missing, and so is any charge that needs one; those tests had no larger supercell and no relaxation in the hybrid."}, "notes": ["Charges from +1 to −1 were calculated, in a supercell of 136 atoms whose images lie 9.9 Å apart. There, at one mean-value k-point, away from Γ, VASP relaxed 23 defect structures with PBEsol, and then, with r²SCAN, the best at each charge that the defect held. A relaxation stops, often at its first step in the second functional, once it is predicted to gain under 4 meV more in the first or 8 meV in the second, and that gain is counted. One that runs out of steps may have up to 50 meV left. The size correction (after Kumagai and Oba) uses a static permittivity of 41 to 60 by axis.", "Only the nearest neighbours are listed, so longer bonds may be left out.", "In such a compound of Ti, HSE06's gap may be too wide as well as too narrow, and the levels' depths err with it.", "The remaining notes are on the crystal's structure and ground state.", "In a wide-gap oxide of Ti, V, Nb, Ta, Mo or W, the gap in r²SCAN is typically 0 to 15% below the measured edge of absorption, by our tests."], "caution": "Some of these results are doubtful; see the notes after them.", "values": {"host_band_gap_eV": 4.37, "stable_charges": null, "transition_levels": [{"charges": "+1/0", "above_valence_band_eV": null, "below_conduction_band_eV": null}]}, "structure": {"cell": {"a": 7.545, "b": 14.091, "c": 9.939, "beta": 130.28}, "sites": [["Ba", "4e", 0.0344, 0.0823, 0.2346], ["Ti", "4e", 0.0239, 0.661, 0.6559], ["Ti", "4e", 0.2395, 0.1758, 0.6894], ["Ti", "4e", 0.295, 0.6611, 0.0512], ["Ti", "4e", 0.4764, 0.5095, 0.7314], ["Ti", "4e", 0.4906, 0.1743, 0.07], ["O", "4e", 0.0195, 0.6037, 0.84], ["O", "4e", 0.0123, 0.7477, 0.0063], ["O", "4e", 0.2114, 0.5716, 0.6713], ["O", "4e", 0.2346, 0.2394, 0.8709], ["O", "4e", 0.2474, 0.0871, 0.0254], ["O", "4e", 0.2666, 0.7412, 0.8749], ["O", "4e", 0.2809, 0.0833, 0.5835], ["O", "4e", 0.2991, 0.5909, 0.2281], ["O", "4e", 0.4799, 0.2412, 0.2428], ["O", "4e", 0.4988, 0.0979, 0.9119], ["O", "4e", 0.5063, 0.5745, 0.1065]], "relaxed_in": "r²SCAN", "starting_structure": "a measured one from the Crystallography Open Database"}, "ground_state": {"method": "r²SCAN", "program": "our DFT code", "energy_above_hull_meV_per_atom": 1, "magnetic_order": "none"}, "notes_on_the_results": {"notes": ["VASP then relaxed the perfect cell and two of the defect's structures in HSE06, on the same lattice. The perfect cell's atoms moved by up to 0.05 Å, which gained 0.20 eV, and the defect's structures were given the same moves beforehand. The valence-band top is the perfect cell's highest level, moved by r²SCAN's step from its k-point to the true top. The gap of 4.37 eV is HSE06's by our DFT code on r²SCAN's structure, plus the 0.08 eV by which relaxing widened it at the cell's k-point.", "The study in r²SCAN has these doubts. An electron traps itself beside it by 0.41 eV, and in the perfect crystal by 0.36 eV, so the defect hardly binds it, and the energy and levels at a charge of 0 aren't counted. The hybrid started only from its structures, so a level beside a charge of 0 isn't settled here either.", "With r²SCAN, VASP also relaxed the states that are stable or nearly so in a larger supercell, of 272 atoms whose images lie 15.3 Å apart, and corrected them likewise. That changed their energies by 0.00 eV at +1 and 0.00 eV at 0. HSE06 wasn't run in that cell, and its energies at those charges are given the same changes.", "As the Fermi level rises through the gap, the defect's charge seems to go from +1 to 0. (+1/0) isn't settled, and came out 3.87 eV above the valence-band top and 0.50 eV below the conduction-band bottom. No negative state was found to be stable in the gap (but no starting structure put a second electron into the first one's distortion).", "Counting from the valence-band top, the study from r²SCAN's energies, in HSE06's gap of 4.29 eV on r²SCAN's structure, has (+1/0) at 3.87 eV. That study's energy at a charge of 0 isn't plain r²SCAN's, whose self-interaction tends to spread a carrier. The trapped electron's energy is taken from its orbital, as calculated in the same structure without that carrier. Not all of that study's levels are settled.", "At a charge of +1, it has 7 O at 2.19 to 3.30 Å, where Ba had 10 O at 2.66 to 3.22 Å (of which 3 O are now 3.59 to 3.73 Å away), and lies 0.7 Å off the site. At a charge of 0, with one unpaired electron and 74% of the atoms' spin on one Ti, it has 7 O at 2.22 to 3.27 Å, where Ba had 10 O at 2.66 to 3.22 Å (of which 3 O are now 3.58 to 3.72 Å away), and lies 0.6 Å off the site.", "The defect's own relaxation in HSE06 gained 0.05 eV at +1 and 0.10 eV at 0. With self-interaction taken out, the study in r²SCAN traps an electron 0.41 eV from the conduction-band bottom, at a charge of 0. Methods can differ by half an eV or more on such a carrier, even on one structure.", "The following capture's numbers are only for information, and aren't settled, since its level isn't. At a charge of 0 the defect can capture a hole from the valence-band top, which frees 3.87 eV. The atoms then move, by 1.4 amu^½ Å in mass-weighted distance, and give 0.89 eV to phonons, so the emission peaks at 2.98 eV. Of that relaxation, 0.24 eV is the correction for the cell's size, mostly for the ions' polarisation beyond it. The motion and its forces are only those within the cell. By the forces that set off that motion, the phonons' mean energy is 87 meV, and so the Huang–Rhys factor is 10. That makes the band 0.65 eV wide at half its height in the cold, and 0.68 eV at 300 K. The two states' parabolas cross 2.5 eV up, which is the classical barrier to capture without light. Any error in HSE06's gap passes into these energies.", "The 4f electrons of Nd are held in the core, so any band edge, level or trapping that they would bring is left out. At a charge of −1 the extra electrons spread widely from each of the search's usual starting structures that settled in PBEsol, whose conduction band lies too low. So four distorted starting structures were relaxed again at a k-point where that band lies 0.13 eV higher. None gave a settled structure with those electrons localised in the gap. A DX centre isn't ruled out."]}, "run_times": {"this_property": ["Our DFT code, r²SCAN single point (68 atoms, 12 k-points): 27 s on 4 vCPUs (Intel Xeon 6975P-C).", "Our DFT code, HSE06 single point with band energies (68 atoms, 8 k-points, bands at 4 k-points): 9.8 min on 32 vCPUs (Intel Xeon).", "Our DFT code, r²SCAN single point with band energies (68 atoms, 24 k-points, bands at 4 k-points): 56 s on 4 vCPUs (AMD EPYC 9R45).", "Our DFT code, r²SCAN DFPT Γ-point phonons, permittivity and Born charges with their ground state (68 atoms, 12 k-points, further k-points of its own for the field's response): 8.8 min on 16 vCPUs (AMD EPYC).", "pydefect, finite-size charge corrections, 35 runs: 2 to 12 s each on 4 vCPUs, summing to 2.1 min.", "Its runs, timed or not, include those on the perfect crystal, and the semilocal search for the defect's structures."]}}